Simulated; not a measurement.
{"formula": "Sc2Co2Ni15", "space_group": "R-3m", "property": "relaxed structure and formation energy", "method": {"name": "r²SCAN", "program": "dft", "known_error": "On magnetic metals in our tests, it missed measured formation enthalpies by 0.08 eV per atom and volumes by 2% on average. Its competing phases and elements may have used any of our builds. Put on one zero, their energies agreed within 0.13 meV per atom in nine of ten, but about one magnetic run in fifty ended in another state."}, "notes": ["A learned potential took the relaxation's first steps, and DFT finished it. No distortion of lower symmetry was looked for, except any that an order of spins or orbitals brings, so the crystal may be unstable against one.", "The hull is built from a list of measured and predicted phases of these elements, in the same method. Most of those were relaxed by a learned potential and then loosely by DFT, which in a few left the potential's cell as it was.", "In our tests the cohesive energies of 22 transition metals missed by 0.4 eV per atom on average, and a compound carries its elements' errors in proportion.", "The states at the Fermi level are averaged over about 0.1 eV.", "A label such as Ni1 counts that element's sites, in the structure's order.", "The formation energy is relative to hcp Sc (ferromagnetic in r²SCAN, unlike the real metal; the moments lower that metal by about 40 meV per Sc atom), ferromagnetic fcc Co (lower in r²SCAN than its usual form) and ferromagnetic fcc Ni.", "Our list of phases has no other structure of this formula, so none was compared.", "r²SCAN puts the magnetic metals Cr, Fe and Co too low in energy beside many of their compounds, so one that has been made can seem unstable, most of all where that element is among its competing phases. In our tests, the formation energies of CoSb, Co₂P, Zr₂Co, HfCo₂, FeGe, FeSi and Cr₃Si lay about 0.1 to 0.2 eV per atom above measured ones, but those of Pt's alloys with Cr or Fe (CrPt₃, FePt, FePt₃ and Fe₃Pt) lay about as far below.", "r²SCAN can give a metal moments that are too large, or that the real one lacks, and can choose the wrong order."], "structure": {"cell": {"a": 8.089, "c": 11.891}, "sites": [["Sc", "6c", 0, 0, 0.3389], ["Co", "6c", 0, 0, 0.0969], ["Ni", "9d", 0.5, 0, 0.5], ["Ni", "18f", 0.3023, 0, 0], ["Ni", "18h", 0.1657, 0.8343, 0.4886]], "relaxed_in": "r²SCAN", "before_relaxation": {"source": "a calculated one from the Alexandria database", "space_group": "R-3m", "cell": {"a": 8.151, "c": 12.053}, "sites": [["Sc", "6c", 0, 0, 0.3407], ["Co", "6c", 0, 0, 0.0935], ["Ni", "9d", 0.5, 0, 0.5], ["Ni", "18f", 0.3044, 0, 0], ["Ni", "18h", 0.1662, 0.8338, 0.489]]}}, "values": {"formation_energy_eV_per_atom": -0.133, "energy_above_hull_meV_per_atom": 46, "cohesive_energy_eV_per_atom": 4.73, "band_gap_eV": 0.0, "states_at_fermi_level_per_eV_per_atom": 0.96, "unenhanced_sommerfeld_coefficient_mJ_per_K2_per_mol_of_atoms": 2.26, "density_g_per_cm3": 8.05, "volume_Å3_per_atom": 11.82, "magnetic_order": "ferromagnetic", "kind_of_order_is_decided_in_this_method": true, "net_moment_μB_per_formula_unit": 11.14, "dimensions_of_bonding": 3, "is_polar": false, "nearest_neighbours_Å": {"Co–Co": 2.3, "Ni–Ni": 2.34, "Sc–Ni": 2.83}, "neighbours": {"Sc": "18 Ni at 2.83 to 3.11 Å and 1 Co at 2.88 Å", "Co": "1 Co at 2.30 Å, 12 Ni (3 at 2.48, 3 at 2.54 and 6 at 2.70 Å) and 1 Sc at 2.88 Å", "Ni1": "8 Ni (4 at 2.34 and 4 at 2.35 Å), 2 Co at 2.48 Å and 2 Sc at 3.11 Å [icosahedron]", "Ni2": "8 Ni (2 at 2.34, 4 at 2.44 and 2 at 2.46 Å), 2 Co at 2.70 Å and 2 Sc at 2.83 Å", "Ni3": "8 Ni at 2.34 to 2.46 Å, 1 Co at 2.54 Å and 3 Sc (1 at 2.93, 1 at 3.03 and 1 at 3.10 Å) [distorted icosahedron]"}, "shortest_distances_of_other_pairs_Å": {"Sc–Sc": 3.83}, "lowest_mixture_of_other_formulas": [{"formula": "ScNi4", "space_group": "C2/m", "share_of_atoms": 0.526, "formation_energy_eV_per_atom": -0.329, "structure_is_by_analogy": true}, {"formula": "CoNi8", "space_group": "I4/mmm", "share_of_atoms": 0.338, "formation_energy_eV_per_atom": -0.007, "structure_is_from": "Alexandria"}, {"formula": "CoNi", "space_group": "Pmma", "share_of_atoms": 0.135, "formation_energy_eV_per_atom": -0.024, "structure_is_from": "our own calculations"}], "energy_above_that_mixture_meV_per_atom": 46}, "notes_on_the_results": {"notes": ["The relaxed crystal is itself among the listed phases, one from Alexandria."]}, "run_times": {"relaxation_and_ground_state": ["The learned potential PET-OMat, first guess at the structure, which DFT may not use (19 atoms): 12 s on 4 vCPUs (AMD EPYC).", "r²SCAN single point, 3 runs (19 atoms, spin-polarised): from 22 s (50 k-points) to 2.7 min (500 k-points) on 4 vCPUs, summing to 3.7 min.", "r²SCAN single point (76 atoms, 64 k-points, spin-polarised, light settings): 2.7 min on 16 vCPUs (AMD EPYC).", "r²SCAN relaxation (19 atoms, 175 k-points, spin-polarised, 8 steps): 3.3 min on 4 vCPUs (Intel Xeon Platinum 8488C).", "r²SCAN single point (19 atoms, 200 k-points, light settings): 23 s on 4 vCPUs (AMD EPYC).", "r²SCAN single point, 7 runs (spin-polarised): from 11 s (19 atoms, 200 k-points, light settings) to 2.7 min (38 atoms, 192 k-points) on 16 vCPUs, summing to 10 min.", "r²SCAN single point, 3 runs (spin-polarised, light settings): from 83 s (38 atoms, 100 k-points) to 2.8 min (38 atoms, 128 k-points) on 16 vCPUs (Intel Xeon), summing to 6.3 min.", "r²SCAN relaxation (38 atoms, 96 k-points, spin-polarised, 5 steps): 4.8 min on 16 vCPUs (Intel Xeon).", "r²SCAN single point with band energies (19 atoms, 500 k-points, bands at 110 k-points, spin-polarised): 2.2 min on 4 vCPUs (AMD EPYC 9R45).", "Together these used 7.1 vCPU-hours."]}}